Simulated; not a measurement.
{"material": "amorphous As₅Se₈₆Te₉", "nominal_atomic_percent": {"As": 5.0, "Se": 86.0, "Te": 9.0}, "how_its_cells_were_made": "A learned potential (a NEP) cooled 6 melts of about 100 atoms (starting temperature 1200 K) at 0.7 K/ps, under 0.3 GPa, and another, PET-MAD, annealed them. VASP, in r²SCAN+rVV10 without spin, then relaxed each glass's atoms and volume at 0 K. The melts were cooled under a load, which was chosen to bring six trial glasses near their measured densities. So fast a quench leaves more disorder than a real glass has, and the composition may really crystallise or unmix.", "cell": "Number 3 of 6. One cell's values scatter about the glass's.", "atoms_in_the_cell": {"As": 4, "Se": 84, "Te": 9}, "structure": {"method": "A learned potential's quench, last relaxed in r²SCAN+rVV10 by our DFT code.", "cubic_cell_side_angstrom": 14.521, "positions_angstrom": {"As": [[8.15, 13.03, 2.01], [6.7, 9.23, 12.64], [1.84, 13.24, 2.82], [7.33, 4.15, 4.57]], "Se": [[1.67, 7.37, 7.21], [13.66, 13.77, 11.93], [5.84, 13.36, 13.8], [0.35, 6.49, 5.52], [6.99, 1.17, 6.89], [5.4, 5.81, 10.6], [1.19, 0.29, 12.27], [12.6, 1.75, 6.92], [11.7, 9.61, 10.67], [1.43, 4.96, 13.13], [5.87, 12.41, 1.43], [10.15, 0.47, 10.88], [2.68, 11.82, 1.03], [4.19, 0.5, 4.86], [10.95, 11.88, 10.84], [6.38, 4.94, 14.37], [14.45, 10.16, 2.2], [5.07, 4.19, 3.71], [2.21, 9.69, 1.89], [14.27, 1.43, 3.13], [6.57, 1.76, 1.77], [11.06, 7.14, 4.94], [4.2, 4.89, 5.79], [10.86, 4.71, 8.06], [8.16, 5.79, 13.08], [10.18, 4.24, 10.18], [8.12, 11.41, 5.46], [3.91, 9.38, 9.91], [11.47, 2.36, 11.0], [7.26, 2.72, 14.29], [5.29, 6.9, 6.36], [9.64, 12.13, 7.12], [13.17, 0.16, 8.59], [1.14, 10.71, 12.75], [1.27, 9.7, 7.26], [6.92, 13.84, 8.48], [2.32, 4.27, 11.09], [5.93, 7.81, 1.7], [2.44, 7.93, 11.04], [0.4, 9.07, 11.12], [7.07, 2.39, 10.64], [3.24, 12.88, 4.74], [10.69, 8.45, 12.37], [4.0, 1.81, 12.67], [12.41, 8.33, 14.06], [8.87, 7.12, 10.03], [5.36, 0.77, 11.02], [0.51, 1.31, 14.4], [8.25, 2.22, 3.47], [0.55, 2.99, 10.06], [12.42, 10.03, 5.86], [4.97, 10.63, 11.61], [8.27, 5.76, 3.02], [10.5, 1.16, 0.08], [10.72, 0.95, 5.79], [13.77, 11.83, 13.38], [0.4, 4.0, 8.04], [1.53, 2.81, 3.86], [10.32, 5.09, 3.98], [12.49, 2.97, 3.19], [13.1, 5.87, 8.64], [13.2, 4.32, 1.36], [7.97, 11.28, 13.21], [1.51, 6.44, 3.4], [9.07, 0.2, 13.06], [10.82, 7.39, 0.98], [9.11, 1.91, 7.37], [13.55, 9.69, 7.91], [4.31, 0.51, 0.17], [2.24, 0.03, 8.58], [11.39, 13.26, 2.8], [7.6, 13.44, 4.39], [12.12, 14.09, 0.68], [5.0, 8.9, 14.35], [5.25, 12.37, 7.8], [13.14, 5.78, 10.83], [6.56, 7.64, 9.72], [2.43, 1.8, 5.76], [0.33, 11.71, 3.93], [8.62, 10.69, 1.94], [5.98, 9.39, 3.5], [11.73, 12.27, 6.08], [0.36, 13.44, 7.59], [3.47, 12.73, 9.33]], "Te": [[13.76, 6.63, 2.27], [10.29, 5.16, 14.32], [8.72, 7.75, 5.86], [4.08, 8.72, 5.03], [9.49, 8.82, 8.22], [11.13, 10.78, 2.58], [2.15, 3.17, 0.31], [5.91, 3.88, 8.95], [8.44, 11.65, 10.7]]}}, "density": {"method": "The volume that VASP's r²SCAN+rVV10 gave after the learned potential's quench.", "known_error": "It was about 4% under the measured density in 32 chalcogenide glasses and films.", "g_per_cm3": 4.38}, "thermal_conductivity": {"method": "Calculated by the harmonic theory of Allen and Feldman, in r²SCAN+rVV10 without spin, by our plane-wave PAW DFT code. That relaxed the cell's atoms again at its volume, to 0.003 eV/Å, and found its force constants by perturbation theory, at 300 eV and Γ. They were interpolated to 4×4×4 wavevectors, with the long-ranged forces of the Born charges. A mode's diffusivity sums its couplings to the others by the heat flux, and we gave that sum's delta function a Gaussian's standard deviation of 0.34 meV, which is four spacings of the lower half of the modes. The modes have Bose–Einstein statistics, and the structure is frozen at every temperature. Anharmonicity, the long free paths of sound waves, any electrons' heat and a film's interfaces are left out.", "known_error": "It usually reads low, and it failed its check on changes. For about 35 chalcogenide glasses and films at room temperature, it gave a median of about 0.75 of the measured value, and 0.6 to 1.15 for eight in ten. Most bulk selenides read about 0.7, as did Ge₂Sb₂Te₅, the best-measured film, while one laboratory's films and two Te-rich glasses mostly read high. It followed the changes among bulk Ge–Ga–Se glasses, but among like tellurides it did worse than assuming none. Other temperatures are unchecked, and many such glasses soften or crystallise below 600 K.", "at_300_k_w_per_m_k": 0.129, "along_x_y_and_z_at_300_k_w_per_m_k": [0.144, 0.127, 0.116], "by_temperature_w_per_m_k": {"100 K": 0.121, "150 K": 0.126, "200 K": 0.128, "250 K": 0.128, "300 K": 0.129, "400 K": 0.13, "500 K": 0.13, "600 K": 0.13}}, "dielectric_response": {"method": "Perturbation theory in r²SCAN+rVV10 by our DFT code, on one shifted k-point, with the ions' part from the harmonic modes at Γ. One soft mode can dominate that part in a cell.", "known_error": "These weren't checked against measurements, and defect levels in a quenched cell's gap can inflate them. In 99 chalcogenide cells the electronic constant was a median 6% above that of a method in VASP, and the static one 9%.", "electronic_dielectric_constant": 8.02, "static_dielectric_constant": 10.3, "mean_born_charges_e": {"As": 1.43, "Se": -0.13, "Te": 0.57}}, "run_times": ["r²SCAN+rVV10 relaxation, perturbation theory with a field and Allen–Feldman sums in our DFT code (97 atoms): 1,436 s on 16 vCPUs (AMD EPYC)."]}